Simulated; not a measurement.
{"formula": "RhIn3", "space_group": "Pnma", "property": "optical response and colour of a metal", "method": {"name": "r²SCAN", "program": "dft", "known_error": "In our tests on 21 metals, its reflectance near 633 nm missed the measured one by 4 percentage points in the median, but by 19 to 28 in copper, TiN and AuAl₂, and in an earlier test by 38 in VN."}, "notes": ["The spectrum is that of independent particles, without local fields or spin–orbit coupling. The free electrons' damping isn't calculated, but taken as 0.1 eV. The transitions between bands are smeared by 0.1 eV, and their lifetimes, which would smooth peaks and dips, are left out.", "A reflectance is a flat surface's at normal incidence, and the colour is that of its mirror reflection in daylight. They and ε are means over polarisations. The film is free-standing and has that mean ε, and the sunlight is AM1.5G. The sphere is far smaller than the wavelength, and a value for a range is a mean over photon energy.", "The lowest plasmon is taken as the first energy at which ε₁ rises through zero with an ε₂ under 2, or under 5 if that zero is sharp. The strongest peak of energy loss can lie far higher. Over 8 eV ε₁ often grazes zero, so the plasmon can be many eV wide, and another zero could have counted. Its energy hasn't been tested against measurement."], "structure": {"cell": {"a": 7.398, "b": 8.369, "c": 5.347}, "sites": [["Rh", "4c", 0.1304, 0.25, 0.0683], ["In", "4c", 0.4947, 0.25, 0.9139], ["In", "8d", 0.1701, 0.552, 0.8658]], "relaxed_in": "r²SCAN", "starting_structure": "a calculated one from the Alexandria database"}, "values": {"unscreened_plasma_energy_of_free_electrons_eV": 3.89, "least_unscreened_plasma_energy_over_polarisations_eV": 3.75, "polarisation_of_plasmon_and_onset": "none, as they are those of the mean ε", "lowest_plasmon_eV": 12.4, "interband_onset_eV": null, "reflectance_percent": {"450 nm": 54, "550 nm": 56, "633 nm": 56, "650 nm": 56}, "permittivity_at_633_nm": {"ε1": 2.1, "ε2": 25}, "interband_ε2": {"0.5 eV": 64, "0.75 eV": 39, "1 eV": 29, "1.25 eV": 22, "1.5 eV": 23, "2 eV": 25, "3 eV": 17, "5 eV": 8.8}, "colour_CIELAB": {"L*": 79, "a*": 0, "b*": 2, "C*": 2}, "sunlight_absorbed_by_an_opaque_piece_percent": 42, "daylight_through_a_10_nm_film_percent": 19, "width_of_hyperbolic_range_eV": 0.0, "absorption_of_a_small_sphere_in_water_um2_per_um3": {"400 to 700 nm": 13, "700 to 1350 nm": 5.3}, "mean_interband_ε2_from_800_to_2500_nm": 32}, "ground_state": {"method": "r²SCAN", "program": "dft", "energy_above_hull_meV_per_atom": 25, "magnetic_order": "none"}, "notes_on_the_results": {"notes": ["The free electrons' plasma energy is 3.89 eV (4.0 along a, 3.8 along b and 3.9 along c). The mean ε₁ first rises through zero at 1.25 eV, but with an ε₂ of 23 that is too damped to count as a plasmon. The lowest zero that is sharp, or has little loss, is the plasmon at 12.40 eV.", "The mean ε₂ of the transitions between bands is already over 1 at 0.3 eV, the lowest energy that is looked at, so no onset is given. A clear window, in which it stays under 1 just above the plasmon, is looked for only where the plasmon lies under 5 eV.", "At 633 nm, by axis, ε is −2.4 + 29i along a, 3.3 + 24i along b and 5.3 + 23i along c. Depending on the polarisation, it reflects 61% along a, 54% along b and 53% along c, a contrast of 8 points.", "The absorption of a small sphere of it in water has no strong, clear peak between 0.5 and 5 eV, but rises to 58 μm² per μm³ by 5 eV. The sphere's plasmon needs ε₁ near −3.5 and a small ε₂.", "From 1.81 eV to 3.26 eV, ε₁ is negative for one polarisation and positive for another, and that is the widest of several such stretches. But to count as hyperbolic it has to be larger in size than ε₂ in both, and no such range is 0.05 eV wide. Within that stretch it comes nearest at 2.08 eV, where ε is −3.9 + 26i along a, 2.3 + 22i along b and 4.7 + 24i along c.", "The remaining notes are on the crystal's structure and ground state.", "The crystal lies 25 meV per atom above another structure of this formula, one from the Materials Project in space group P4_2/mnm."]}, "run_times": {"this_property": ["r²SCAN single point with independent-particle optics (16 atoms, 200 k-points, 100-point k-mesh for the optics, 229 bands, k·p interpolation between the k-points): 98 s on 16 vCPUs (Intel Xeon)."]}}